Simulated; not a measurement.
{"series": "Binding of F⁻, to give M(III) with 2 × fluoride, at a net charge of +1", "what_changes": "the element M", "about": "These values are gathered from the members' own records, and the series may have further members that aren't given here. A pair of members is compared in the methods that have both. The methods disagree on it if two put it in opposite orders, each by more than any stated margin, and it's otherwise too close to tell if one is within that margin. Signs are counted likewise. A percentage is null where the mean size is within the margin. Agreement between methods doesn't show that they're right.", "quantities": [{"quantity": "log₁₀ K of binding, with 12 outer waters", "methods_and_checks": ["Single points in def2-TZVPD and SMD water, with any CCSD(T) in a local approximation (DLPNO) and near its basis limit, on B3LYP-D4's structures and vibrations of the lowest forms that a learned potential proposed, at 25 °C. Any CCSD(T) has ωB97M-V's outer waters. All methods share their arrangements, which scatter by about 6 kJ/mol a solute, so small differences between members may be chance. Against 553 binding constants that were measured, or follow from measured constants, ωB97M-V's values with 12 outer waters were 2.5 powers of ten off on average (50% of their mean size), with a mean error of +1.8. The other methods' average misses were: PBE0-D3(BJ) 3.3, r²SCAN-D4 2.9, CCSD(T) 2.5 (on 131). Between like-charged cases that differ only in the ion or the ligand, the 2741 changes were off by 67% of their measured mean size, and 92% of the 1754 of a power of ten or more had the right sign. Within one oxidation state, the 2708 changes were off by 67% of their measured mean size, and 92% of the 1736 of a power of ten or more had the right sign. The check of ωB97M-V, whose marks were 2 powers of ten, 50% and 85%, was missed."], "members": [{"member": "Al", "note": "[AlF(H₂O)₅]²⁺ + F⁻ ⇌ [AlF₂(H₂O)₄]⁺ + H₂O.", "ωB97M-V": 5.2, "PBE0-D3(BJ)": 5.2, "r²SCAN-D4": 4.6, "CCSD(T)": 7.0}, {"member": "Sc", "note": "[ScF(H₂O)₅]²⁺ + F⁻ ⇌ [ScF₂(H₂O)₄]⁺ + H₂O.", "ωB97M-V": 9.1, "PBE0-D3(BJ)": 8.6, "r²SCAN-D4": 8.8, "CCSD(T)": 10.4}, {"member": "Ti", "note": "[TiF(H₂O)₅]²⁺ + F⁻ ⇌ [TiF₂(H₂O)₄]⁺ + H₂O.", "ωB97M-V": 5.4, "PBE0-D3(BJ)": 5.0, "r²SCAN-D4": 5.4}, {"member": "V", "note": "[VF(H₂O)₅]²⁺ + F⁻ ⇌ [VF₂(H₂O)₄]⁺ + H₂O.", "ωB97M-V": 5.7, "PBE0-D3(BJ)": 5.8, "r²SCAN-D4": 6.0}, {"member": "Cr", "note": "[CrF(H₂O)₅]²⁺ + F⁻ ⇌ [CrF₂(H₂O)₄]⁺ + H₂O.", "ωB97M-V": 3.1, "PBE0-D3(BJ)": 3.0, "r²SCAN-D4": 2.9}, {"member": "Mn", "note": "[MnF(H₂O)₅]²⁺ + F⁻ ⇌ [MnF₂(H₂O)₄]⁺ + H₂O.", "ωB97M-V": 6.0, "PBE0-D3(BJ)": 5.2, "r²SCAN-D4": 6.0}, {"member": "Fe", "note": "[FeF(H₂O)₅]²⁺ + F⁻ ⇌ [FeF₂(H₂O)₄]⁺ + H₂O.", "ωB97M-V": 6.7, "PBE0-D3(BJ)": 5.9, "r²SCAN-D4": 5.6}, {"member": "Co", "note": "[CoF(H₂O)₅]²⁺ + F⁻ ⇌ [CoF₂(H₂O)₄]⁺ + H₂O.", "ωB97M-V": -0.3, "PBE0-D3(BJ)": -0.7, "r²SCAN-D4": -1.2, "CCSD(T)": 0.9}, {"member": "Ga", "note": "[GaF(H₂O)₅]²⁺ + F⁻ ⇌ [GaF₂(H₂O)₄]⁺ + H₂O.", "ωB97M-V": 1.8, "PBE0-D3(BJ)": 1.8, "r²SCAN-D4": 1.6, "CCSD(T)": 3.6}, {"member": "Y", "note": "[YF(H₂O)₇]²⁺ + F⁻ ⇌ [YF₂(H₂O)₆]⁺ + H₂O.", "ωB97M-V": 2.9, "PBE0-D3(BJ)": 2.5, "r²SCAN-D4": 2.7, "CCSD(T)": 4.6}, {"member": "Mo", "note": "[MoF(H₂O)₅]²⁺ + F⁻ ⇌ [MoF₂(H₂O)₄]⁺ + H₂O.", "ωB97M-V": 3.4, "PBE0-D3(BJ)": 2.7, "r²SCAN-D4": 2.7}, {"member": "Ru", "note": "[RuF(H₂O)₅]²⁺ + F⁻ ⇌ [RuF₂(H₂O)₄]⁺ + H₂O.", "ωB97M-V": 1.7, "PBE0-D3(BJ)": 1.4, "r²SCAN-D4": 2.0}, {"member": "In", "note": "[InF(H₂O)₅]²⁺ + F⁻ ⇌ [InF₂(H₂O)₄]⁺ + H₂O. Its record lists a doubt.", "ωB97M-V": 4.2, "PBE0-D3(BJ)": 4.1, "r²SCAN-D4": 4.3, "CCSD(T)": 6.1}, {"member": "La", "note": "[LaF(H₂O)₈]²⁺ + F⁻ ⇌ [LaF₂(H₂O)₆]⁺ + 2 H₂O.", "ωB97M-V": 0.2, "PBE0-D3(BJ)": 2.1, "r²SCAN-D4": 0.7}, {"member": "Ce", "note": "[CeF(H₂O)₇]²⁺ + F⁻ ⇌ [CeF₂(H₂O)₆]⁺ + H₂O. Its record lists a doubt.", "ωB97M-V": 5.4, "PBE0-D3(BJ)": 4.3, "r²SCAN-D4": 4.5}, {"member": "Bi", "note": "[BiF(H₂O)₇]²⁺ + F⁻ ⇌ [BiF₂(H₂O)₅]⁺ + 2 H₂O.", "ωB97M-V": 3.1, "PBE0-D3(BJ)": 5.5, "r²SCAN-D4": 3.5, "CCSD(T)": 5.5}], "agreement": {"margin": 0.5, "all methods": {"on_each_member's_sign": {"agree": 14, "disagree": 1, "too_close_to_tell": 1}, "on_each_pair's_order": {"agree": 88, "disagree": 3, "too_close_to_tell": 29}}, "PBE0-D3(BJ) against ωB97M-V": {"on_each_member's_sign": {"agree": 14, "disagree": 0, "too_close_to_tell": 2}, "on_each_pair's_order": {"agree": 91, "disagree": 3, "too_close_to_tell": 26}, "mean_difference": -0.075, "mean_absolute_difference_as_percent_of_the_mean_size": 15.6, "mean_absolute_difference_in_changes_between_members_as_percent_of_their_mean_size": 31.9}, "r²SCAN-D4 against ωB97M-V": {"on_each_member's_sign": {"agree": 14, "disagree": 0, "too_close_to_tell": 2}, "on_each_pair's_order": {"agree": 100, "disagree": 0, "too_close_to_tell": 20}, "mean_difference": -0.219, "mean_absolute_difference_as_percent_of_the_mean_size": 10.4, "mean_absolute_difference_in_changes_between_members_as_percent_of_their_mean_size": 20.4}, "CCSD(T) against ωB97M-V": {"on_each_member's_sign": {"agree": 6, "disagree": 0, "too_close_to_tell": 1}, "on_each_pair's_order": {"agree": 20, "disagree": 0, "too_close_to_tell": 1}, "mean_difference": 1.73, "mean_absolute_difference_as_percent_of_the_mean_size": 45.5, "mean_absolute_difference_in_changes_between_members_as_percent_of_their_mean_size": 13.5}}}, {"quantity": "log₁₀ K of binding, with no outer waters", "methods_and_checks": ["Single points in def2-TZVPD and SMD water, with any CCSD(T) in a local approximation (DLPNO) and near its basis limit, on B3LYP-D4's structures and vibrations of the lowest forms that a learned potential proposed, at 25 °C. Each species' form was chosen by ωB97M-V, allowing for outer waters, and so needn't be its lowest without them, or in another method. Against 553 binding constants that were measured, or follow from measured constants, ωB97M-V's values with no outer waters were 9.3 powers of ten off on average (185% of their mean size), with a mean error of +9.3. The other methods' average misses were: PBE0-D3(BJ) 10.0, r²SCAN-D4 10.1, LC-ωPBE-D3(BJ) 10.4, CCSD(T) 9.1 (on 188). Between like-charged cases that differ only in the ion or the ligand, the 2741 changes were off by 121% of their measured mean size, and 93% of the 1754 of a power of ten or more had the right sign. Within one oxidation state, the 2708 changes were off by 120% of their measured mean size, and 93% of the 1736 of a power of ten or more had the right sign. The check of ωB97M-V, whose marks were 2 powers of ten, 50% and 85%, was missed."], "members": [{"member": "Al", "note": "[AlF(H₂O)₅]²⁺ + F⁻ ⇌ [AlF₂(H₂O)₄]⁺ + H₂O.", "ωB97M-V": 23.8, "PBE0-D3(BJ)": 23.7, "r²SCAN-D4": 24.8, "LC-ωPBE-D3(BJ)": 22.7, "CCSD(T)": 25.6}, {"member": "Sc", "note": "[ScF(H₂O)₅]²⁺ + F⁻ ⇌ [ScF₂(H₂O)₄]⁺ + H₂O.", "ωB97M-V": 21.5, "PBE0-D3(BJ)": 21.8, "r²SCAN-D4": 23.2, "LC-ωPBE-D3(BJ)": 20.8, "CCSD(T)": 22.8}, {"member": "Ti", "note": "[TiF(H₂O)₅]²⁺ + F⁻ ⇌ [TiF₂(H₂O)₄]⁺ + H₂O.", "ωB97M-V": 22.3, "PBE0-D3(BJ)": 22.2, "r²SCAN-D4": 23.7, "LC-ωPBE-D3(BJ)": 21.4}, {"member": "V", "note": "[VF(H₂O)₅]²⁺ + F⁻ ⇌ [VF₂(H₂O)₄]⁺ + H₂O.", "ωB97M-V": 21.8, "PBE0-D3(BJ)": 21.8, "r²SCAN-D4": 23.3, "LC-ωPBE-D3(BJ)": 21.0}, {"member": "Cr", "note": "[CrF(H₂O)₅]²⁺ + F⁻ ⇌ [CrF₂(H₂O)₄]⁺ + H₂O.", "ωB97M-V": 21.1, "PBE0-D3(BJ)": 21.0, "r²SCAN-D4": 22.3, "LC-ωPBE-D3(BJ)": 20.1}, {"member": "Mn", "note": "[MnF(H₂O)₅]²⁺ + F⁻ ⇌ [MnF₂(H₂O)₄]⁺ + H₂O.", "ωB97M-V": 25.1, "PBE0-D3(BJ)": 25.1, "r²SCAN-D4": 26.6, "LC-ωPBE-D3(BJ)": 24.3}, {"member": "Fe", "note": "[FeF(H₂O)₅]²⁺ + F⁻ ⇌ [FeF₂(H₂O)₄]⁺ + H₂O.", "ωB97M-V": 22.6, "PBE0-D3(BJ)": 22.7, "r²SCAN-D4": 24.2, "LC-ωPBE-D3(BJ)": 22.0}, {"member": "Co", "note": "[CoF(H₂O)₅]²⁺ + F⁻ ⇌ [CoF₂(H₂O)₄]⁺ + H₂O.", "ωB97M-V": 19.2, "PBE0-D3(BJ)": 19.0, "r²SCAN-D4": 20.0, "LC-ωPBE-D3(BJ)": 18.1, "CCSD(T)": 20.3}, {"member": "Ga", "note": "[GaF(H₂O)₅]²⁺ + F⁻ ⇌ [GaF₂(H₂O)₄]⁺ + H₂O.", "ωB97M-V": 22.8, "PBE0-D3(BJ)": 22.8, "r²SCAN-D4": 24.0, "LC-ωPBE-D3(BJ)": 21.9, "CCSD(T)": 24.6}, {"member": "Y", "note": "[YF(H₂O)₇]²⁺ + F⁻ ⇌ [YF₂(H₂O)₆]⁺ + H₂O.", "ωB97M-V": 15.5, "PBE0-D3(BJ)": 15.5, "r²SCAN-D4": 16.8, "LC-ωPBE-D3(BJ)": 14.7, "CCSD(T)": 17.2}, {"member": "Mo", "note": "[MoF(H₂O)₅]²⁺ + F⁻ ⇌ [MoF₂(H₂O)₄]⁺ + H₂O.", "ωB97M-V": 19.2, "PBE0-D3(BJ)": 19.1, "r²SCAN-D4": 20.6, "LC-ωPBE-D3(BJ)": 18.2}, {"member": "Ru", "note": "[RuF(H₂O)₅]²⁺ + F⁻ ⇌ [RuF₂(H₂O)₄]⁺ + H₂O.", "ωB97M-V": 18.5, "PBE0-D3(BJ)": 18.4, "r²SCAN-D4": 19.9, "LC-ωPBE-D3(BJ)": 17.5}, {"member": "In", "note": "[InF(H₂O)₅]²⁺ + F⁻ ⇌ [InF₂(H₂O)₄]⁺ + H₂O. Its record lists a doubt.", "ωB97M-V": 18.2, "PBE0-D3(BJ)": 18.2, "r²SCAN-D4": 19.5, "LC-ωPBE-D3(BJ)": 17.4, "CCSD(T)": 20.1}, {"member": "La", "note": "[LaF(H₂O)₈]²⁺ + F⁻ ⇌ [LaF₂(H₂O)₆]⁺ + 2 H₂O.", "ωB97M-V": 13.9, "PBE0-D3(BJ)": 14.6, "r²SCAN-D4": 14.4, "LC-ωPBE-D3(BJ)": 14.3}, {"member": "Ce", "note": "[CeF(H₂O)₇]²⁺ + F⁻ ⇌ [CeF₂(H₂O)₆]⁺ + H₂O. Its record lists a doubt.", "ωB97M-V": 15.0, "PBE0-D3(BJ)": 15.3, "r²SCAN-D4": 16.5, "LC-ωPBE-D3(BJ)": 14.5}, {"member": "Bi", "note": "[BiF(H₂O)₇]²⁺ + F⁻ ⇌ [BiF₂(H₂O)₅]⁺ + 2 H₂O.", "ωB97M-V": 19.6, "PBE0-D3(BJ)": 19.7, "r²SCAN-D4": 20.1, "LC-ωPBE-D3(BJ)": 19.7, "CCSD(T)": 22.1}], "agreement": {"margin": 0.5, "all methods": {"on_each_member's_sign": {"agree": 16, "disagree": 0}, "on_each_pair's_order": {"agree": 102, "disagree": 0, "too_close_to_tell": 18}}, "PBE0-D3(BJ) against ωB97M-V": {"on_each_member's_sign": {"agree": 16, "disagree": 0}, "on_each_pair's_order": {"agree": 108, "disagree": 0, "too_close_to_tell": 12}, "mean_difference": 0.05, "mean_absolute_difference_as_percent_of_the_mean_size": 0.7, "mean_absolute_difference_in_changes_between_members_as_percent_of_their_mean_size": 6.0}, "r²SCAN-D4 against ωB97M-V": {"on_each_member's_sign": {"agree": 16, "disagree": 0}, "on_each_pair's_order": {"agree": 105, "disagree": 0, "too_close_to_tell": 15}, "mean_difference": 1.24, "mean_absolute_difference_as_percent_of_the_mean_size": 6.2, "mean_absolute_difference_in_changes_between_members_as_percent_of_their_mean_size": 10.7}, "LC-ωPBE-D3(BJ) against ωB97M-V": {"on_each_member's_sign": {"agree": 16, "disagree": 0}, "on_each_pair's_order": {"agree": 106, "disagree": 0, "too_close_to_tell": 14}, "mean_difference": -0.719, "mean_absolute_difference_as_percent_of_the_mean_size": 3.9, "mean_absolute_difference_in_changes_between_members_as_percent_of_their_mean_size": 11.1}, "CCSD(T) against ωB97M-V": {"on_each_member's_sign": {"agree": 7, "disagree": 0}, "on_each_pair's_order": {"agree": 19, "disagree": 0, "too_close_to_tell": 2}, "mean_difference": 1.73, "mean_absolute_difference_as_percent_of_the_mean_size": 8.6, "mean_absolute_difference_in_changes_between_members_as_percent_of_their_mean_size": 15.1}}}, {"quantity": "the product's shortest bond from the centre to that ligand, in Å", "methods_and_checks": ["B3LYP-D4 in C-PCM water, with no outer waters. Each species' form was chosen by ωB97M-V, allowing for outer waters, and so needn't be its lowest without them, or in another method."], "members": [{"member": "Al", "note": "In [AlF₂(H₂O)₄]⁺.", "B3LYP-D4": 1.733}, {"member": "Sc", "note": "In [ScF₂(H₂O)₄]⁺.", "B3LYP-D4": 1.913}, {"member": "Ti", "note": "In [TiF₂(H₂O)₄]⁺.", "B3LYP-D4": 1.86}, {"member": "V", "note": "In [VF₂(H₂O)₄]⁺.", "B3LYP-D4": 1.83}, {"member": "Cr", "note": "In [CrF₂(H₂O)₄]⁺.", "B3LYP-D4": 1.858}, {"member": "Mn", "note": "In [MnF₂(H₂O)₄]⁺.", "B3LYP-D4": 1.792}, {"member": "Fe", "note": "In [FeF₂(H₂O)₄]⁺.", "B3LYP-D4": 1.844}, {"member": "Co", "note": "In [CoF₂(H₂O)₄]⁺.", "B3LYP-D4": 1.83}, {"member": "Ga", "note": "In [GaF₂(H₂O)₄]⁺.", "B3LYP-D4": 1.836}, {"member": "Y", "note": "In [YF₂(H₂O)₆]⁺.", "B3LYP-D4": 2.124}, {"member": "Mo", "note": "In [MoF₂(H₂O)₄]⁺.", "B3LYP-D4": 1.987}, {"member": "Ru", "note": "In [RuF₂(H₂O)₄]⁺.", "B3LYP-D4": 1.939}, {"member": "In", "note": "In [InF₂(H₂O)₄]⁺.", "B3LYP-D4": 2.031}, {"member": "La", "note": "In [LaF₂(H₂O)₆]⁺.", "B3LYP-D4": 2.308}, {"member": "Ce", "note": "In [CeF₂(H₂O)₆]⁺.", "B3LYP-D4": 2.221}, {"member": "Bi", "note": "In [BiF₂(H₂O)₅]⁺.", "B3LYP-D4": 2.136}]}]}